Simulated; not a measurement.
{"formula": "CsK4Cl5", "space_group": "Immm", "property": "relaxed structure and formation energy", "method": {"name": "r²SCAN+rVV10", "program": "dft"}, "notes": ["A learned potential took the relaxation's first steps, and DFT finished it. No distortion of lower symmetry was looked for, except any that an order of spins or orbitals brings, so the crystal may be unstable against one.", "The hull is built from a list of measured and predicted phases of these elements, in the same method. Most of those were relaxed by a learned potential and then loosely by DFT, which in a few left the potential's cell as it was.", "A label such as K1 counts that element's sites, in the structure's order.", "The formation energy is relative to bcc Cs, bcc K and Cl₂ molecules.", "Our list of phases has no other structure of this formula, so none was compared.", "The gap of a halide in r²SCAN+rVV10 is typically 25 to 35% too narrow, by our tests."], "values": {"formation_energy_eV_per_atom": -2.272, "energy_above_hull_meV_per_atom": 27, "cohesive_energy_eV_per_atom": 3.37, "band_gap_eV": 5.51, "gap_is_direct": false, "least_direct_gap_eV": 5.55, "density_g_per_cm3": 2.37, "volume_Å3_per_atom": 32.69, "magnetic_order": "none", "dimensions_of_bonding": 3, "is_polar": false, "nearest_neighbours_Å": {"K–Cl": 3.08, "Cs–Cl": 3.22}, "neighbours": {"Cs": "6 Cl (2 at 3.22 and 4 at 3.39 Å) [CsCl₆ octahedron, angles 83 to 97°]", "K1": "6 Cl (2 at 3.08, 2 at 3.13 and 2 at 3.23 Å) [KCl₆ octahedron]", "K2": "6 Cl (2 at 3.11, 2 at 3.22 and 2 at 3.23 Å) [KCl₆ octahedron]", "Cl1": "2 Cs at 3.22 Å and 4 K at 3.22 Å", "Cl2": "4 K (2 at 3.08 and 2 at 3.23 Å) and 2 Cs at 3.39 Å", "Cl3": "6 K (2 at 3.11, 2 at 3.13 and 2 at 3.23 Å)"}, "lowest_mixture_of_other_formulas": [{"formula": "KCl", "space_group": "Fm-3m", "share_of_atoms": 0.8, "formation_energy_eV_per_atom": -2.288, "structure_is_from": "the Materials Project"}, {"formula": "CsCl", "space_group": "Pm-3m", "share_of_atoms": 0.2, "formation_energy_eV_per_atom": -2.341, "structure_is_from": "the Materials Project"}], "energy_above_that_mixture_meV_per_atom": 27}, "structure": {"cell": {"a": 4.476, "b": 6.444, "c": 22.667}, "sites": [["Cs", "2a", 0, 0, 0], ["K", "4i", 0, 0, 0.2058], ["K", "4i", 0, 0, 0.3977], ["Cl", "2d", 0.5, 0, 0.5], ["Cl", "4j", 0.5, 0, 0.1124], ["Cl", "4j", 0.5, 0, 0.3022]], "relaxed_in": "r²SCAN+rVV10", "before_relaxation": {"source": "a calculated one from the Alexandria database", "space_group": "Immm", "cell": {"a": 4.591, "b": 6.57, "c": 23.124}, "sites": [["Cs", "2a", 0, 0, 0], ["K", "4i", 0, 0, 0.2049], ["K", "4i", 0, 0, 0.3956], ["Cl", "2d", 0.5, 0, 0.5], ["Cl", "4j", 0.5, 0, 0.1109], ["Cl", "4j", 0.5, 0, 0.3011]]}}, "notes_on_the_results": {"notes": ["The relaxed crystal is itself among the listed phases, one from Alexandria.", "No moments survive from a start with parallel spins.", "The band gap is indirect, from the zone-boundary point k = (0.5, 0, 0.5) to Γ. The least direct gap lies at Γ. Here k is in the reciprocal axes of the conventional cell."], "on_the_method": {"known_error": "On compounds with a large volume per atom in our tests, it missed measured formation enthalpies by 0.06 eV per atom and volumes by 1.7% on average. Its competing phases and elements may have used any of our builds. Put on one zero, their energies agreed within 0.13 meV per atom in nine of ten, but about one magnetic run in fifty ended in another state."}}, "run_times": {"relaxation_and_ground_state": ["The learned potential PET-MAD, first guess at the structure, which DFT may not use (10 atoms): 13 s on 4 vCPUs (AMD EPYC).", "r²SCAN+rVV10 single point, 2 runs (10 atoms): 12 s (120 k-points) and 13 s (25 k-points, spin-polarised) on 4 vCPUs.", "r²SCAN+rVV10 relaxation (10 atoms, 25 k-points, 5 steps): 17 s on 4 vCPUs (Intel Xeon).", "r²SCAN+rVV10 single point with band energies (10 atoms, 25 k-points, bands at 52 k-points): 7 s on 16 vCPUs (Intel Xeon).", "r²SCAN+rVV10 single point with band energies (10 atoms, 25 k-points, bands at 9 k-points): 11 s on 4 vCPUs (Intel Xeon).", "Together these used 6.3 vCPU-minutes."]}}